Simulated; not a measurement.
{"material": "MoSTe on MoSSe", "family": "stacked monolayers of transition-metal dichalcogenides", "design": {"first": "MoSSe", "second": "MoSTe"}, "what": "The band offsets of one monolayer on another. The barrier for an electron is the second sheet's conduction edge less the first's, and for a hole the first's valence edge less the second's. Where a sheet's two faces are of different elements, the one named last faces the other sheet. A polar sheet's free structure may be given either way up. No sheet's stability was tested. Structures are Cartesian, in Å.", "method": "Each free sheet is relaxed in r²SCAN+rVV10 within its structure type, after a rough relaxation in PBEsol. Its band edges against the vacuum are HSE06's, with r²SCAN's shift by spin–orbit coupling. A slightly strained common cell, relaxed in r²SCAN+rVV10, adds the dipole that joining makes. It stands for a twisted or incommensurate stack, on which the spacing and binding depend. The sheets' mixing of states and screening of each other are left out, as are excitons, and an alloy is one ordered cell. All is in VASP, without spin polarisation.", "check_against_measurements": {"summary": "Five measured barriers for electrons, all between dichalcogenides of Mo, W or Pt, were missed by 0.07 eV on average, and the difference between two that share a sheet by 0.13 eV, against 0.29 for predicting no change. Three are differences of excitons' energies that neglect their binding, so are probably too small (Baranowski 2017, Catanzaro 2023, Zhao 2024), one is converted from a valence offset (Li 2021, with Goryca 2019's gaps), and the only one from tunnelling spectra was missed by 0.26 eV (Zhang 2025). No polar sheet, no sheet of Zr, Hf or Pd, and no gap or binding energy was checked.", "properties": {"barrier for electrons": {"bar": "missed, with only five measured junctions and four independent changes, where it asks for six of each (their error in a change was 0.13 eV, against 0.29 for predicting none)", "least_change_taken_as_resolved": "0.3 eV"}}, "failed": {"barrier for holes": "an error in a change of 1.12 eV, against a bar of 0.35 and 1.07 for predicting no change, mostly through three doubtful measurements among nine"}}, "first": {"name": "MoSSe", "formula": "MoSeS", "structure_type": "trigonal prisms, like MoS₂", "edges_against_the_facing_vacuum_eV": {"r2SCAN": {"valence": -5.475, "conduction": -3.816}, "HSE06": {"valence": -5.696, "conduction": -3.662}, "HSE06_with_spin_orbit_shift": {"valence": -5.606, "conduction": -3.668}}, "edges_in_this_cell's_zone": ["K", "K"], "gap_eV": 1.938, "least_direct_gap_eV": 1.938, "vacuum_rise_from_far_to_facing_side_eV": -0.748, "before_relaxing": {"symbols": ["S", "Mo", "Se"], "cell": [[3.1571, 0.0, 0.0], [-1.57855, 2.734129, 0.0], [0.0, 0.0, 17.374148]], "positions": [[-0.0, 1.822753, 7.0], [0.0, 0.0, 8.576602], [-0.0, 1.822753, 10.374148]]}, "relaxed": {"symbols": ["S", "Mo", "Se"], "cell": [[3.239897, 0.0, 0.0], [-1.619949, 2.805833, 0.0], [0.0, 0.0, 17.215508]], "positions": [[-0.0, 1.870555, 7.0], [-0.0, 0.0, 8.522285], [-0.0, 1.870555, 10.215508]]}}, "second": {"name": "MoSTe", "formula": "MoTeS", "structure_type": "trigonal prisms, like MoS₂", "edges_against_the_facing_vacuum_eV": {"r2SCAN": {"valence": -4.525, "conduction": -3.407}, "HSE06": {"valence": -4.752, "conduction": -3.243}, "HSE06_with_spin_orbit_shift": {"valence": -4.738, "conduction": -3.248}}, "edges_in_this_cell's_zone": ["0.06 Å⁻¹ from Γ", "K"], "gap_eV": 1.49, "least_direct_gap_eV": 1.747, "vacuum_rise_from_far_to_facing_side_eV": -1.564, "before_relaxing": {"symbols": ["S", "Mo", "Te"], "cell": [[3.1571, 0.0, 0.0], [-1.57855, 2.734129, 0.0], [0.0, 0.0, 17.622371]], "positions": [[-0.0, 1.822753, 7.0], [0.0, 0.0, 8.576602], [-0.0, 1.822753, 10.622371]]}, "relaxed": {"symbols": ["S", "Mo", "Te"], "cell": [[3.353592, 0.0, 0.0], [-1.676796, 2.904296, 0.0], [0.0, 0.0, 17.358721]], "positions": [[-0.0, 1.936197, 7.0], [-0.0, 0.0, 8.468787], [-0.0, 1.936197, 10.358721]]}}, "alignment": "type II, with electrons in MoSSe and holes in MoSTe, 1.16 eV apart", "barriers_from_first_into_second_eV": {"electron": 0.331, "hole": -0.78}, "stack": {"principal_strains": [[-0.0028, -0.0028], [0.0028, 0.0028]], "spacing_A": 3.707, "rigid_binding_meV_per_A2": 17.85, "rise_of_second_sheet_by_the_dipole_eV": -0.089, "before_relaxing": {"symbols": ["S", "Mo", "Se", "S", "Mo", "Se", "S", "Mo", "Se", "S", "Mo", "Se", "S", "Mo", "Se", "S", "Mo", "Se", "S", "Mo", "Se", "S", "Mo", "Se", "S", "Mo", "Se", "S", "Mo", "Se", "S", "Mo", "Se", "S", "Mo", "Se", "S", "Mo", "Se", "S", "Mo", "Te", "S", "Mo", "Te", "S", "Mo", "Te", "S", "Mo", "Te", "S", "Mo", "Te", "S", "Mo", "Te", "S", "Mo", "Te", "S", "Mo", "Te", "S", "Mo", "Te", "S", "Mo", "Te", "S", "Mo", "Te", "S", "Mo", "Te"], "cell": [[11.649444, 0.0, 0.0], [-5.824722, 10.088714, 0.0], [0.0, 0.0, 24.003229]], "positions": [[-1.344167, 8.019234, 7.0], [-2.688333, 9.312659, 8.522285], [-1.344167, 8.019234, 10.215508], [1.792222, 7.243179, 7.0], [0.448056, 8.536604, 8.522285], [1.792222, 7.243179, 10.215508], [4.928611, 6.467124, 7.0], [3.584445, 7.760549, 8.522285], [4.928611, 6.467124, 10.215508], [8.065, 5.691069, 7.0], [6.720833, 6.984494, 8.522285], [8.065, 5.691069, 10.215508], [-0.448056, 4.915014, 7.0], [-1.792222, 6.208439, 8.522285], [-0.448056, 4.915014, 10.215508], [2.688333, 4.138959, 7.0], [1.344167, 5.432384, 8.522285], [2.688333, 4.138959, 10.215508], [5.824722, 3.362905, 7.0], [4.480556, 4.656329, 8.522285], [5.824722, 3.362905, 10.215508], [8.961111, 2.58685, 7.0], [7.616944, 3.880275, 8.522285], [8.961111, 2.58685, 10.215508], [0.448055, 1.810795, 7.0], [-0.896111, 3.10422, 8.522285], [0.448055, 1.810795, 10.215508], [3.584444, 1.03474, 7.0], [2.240278, 2.328165, 8.522285], [3.584444, 1.03474, 10.215508], [6.720833, 0.258685, 7.0], [5.376667, 1.55211, 8.522285], [6.720833, 0.258685, 10.215508], [4.0325, 9.571344, 7.0], [8.513055, 0.776055, 8.522285], [4.0325, 9.571344, 10.215508], [-4.480556, 8.795289, 7.0], [0.0, 0.0, 8.522285], [-4.480556, 8.795289, 10.215508], [8.076296, 0.17, 17.003229], [9.047083, 1.851452, 15.534442], [8.076296, 0.17, 13.644508], [5.163935, 5.214357, 17.003229], [6.134722, 6.895809, 15.534442], [5.163935, 5.214357, 13.644508], [5.163935, 1.851453, 17.003229], [6.134722, 3.532905, 15.534442], [5.163935, 1.851453, 13.644508], [-0.660786, 8.577262, 17.003229], [6.134722, 0.17, 15.534442], [-0.660786, 8.577262, 13.644508], [2.251574, 6.895809, 17.003229], [3.222361, 8.577261, 15.534442], [2.251574, 6.895809, 13.644508], [2.251574, 3.532905, 17.003229], [3.222361, 5.214357, 15.534442], [2.251574, 3.532905, 13.644508], [2.251574, 0.17, 17.003229], [3.222361, 1.851452, 15.534442], [2.251574, 0.17, 13.644508], [-0.660787, 5.214357, 17.003229], [0.31, 6.895809, 15.534442], [-0.660787, 5.214357, 13.644508], [-0.660787, 1.851453, 17.003229], [0.31, 3.532905, 15.534442], [-0.660787, 1.851453, 13.644508], [5.163936, 8.577262, 17.003229], [0.31, 0.17, 15.534442], [5.163936, 8.577262, 13.644508], [-3.573148, 6.895809, 17.003229], [-2.602361, 8.577261, 15.534442], [-3.573148, 6.895809, 13.644508], [8.076296, 3.532905, 17.003229], [-2.602361, 5.214357, 15.534442], [8.076296, 3.532905, 13.644508]]}, "relaxed": {"symbols": ["S", "Mo", "Se", "S", "Mo", "Se", "S", "Mo", "Se", "S", "Mo", "Se", "S", "Mo", "Se", "S", "Mo", "Se", "S", "Mo", "Se", "S", "Mo", "Se", "S", "Mo", "Se", "S", "Mo", "Se", "S", "Mo", "Se", "S", "Mo", "Se", "S", "Mo", "Se", "S", "Mo", "Te", "S", "Mo", "Te", "S", "Mo", "Te", "S", "Mo", "Te", "S", "Mo", "Te", "S", "Mo", "Te", "S", "Mo", "Te", "S", "Mo", "Te", "S", "Mo", "Te", "S", "Mo", "Te", "S", "Mo", "Te", "S", "Mo", "Te"], "cell": [[11.649444, 0.0, 0.0], [-5.824722, 10.088714, 0.0], [0.0, 0.0, 24.281898]], "positions": [[-1.344871, 8.019515, 7.000571], [-2.689333, 9.313045, 8.526319], [-1.346571, 8.017536, 10.220287], [1.792436, 7.243563, 7.000355], [0.446346, 8.537119, 8.5247], [1.78918, 7.244995, 10.217689], [4.928946, 6.467688, 7.000344], [3.584251, 7.761416, 8.525568], [4.928357, 6.468348, 10.223012], [8.065179, 5.691058, 7.00031], [6.721061, 6.984495, 8.526521], [8.065082, 5.687251, 10.222882], [-0.448146, 4.91458, 7.000227], [-1.792697, 6.207565, 8.524416], [-0.447002, 4.91299, 10.216368], [2.688358, 4.13942, 7.0], [1.344449, 5.432912, 8.523313], [2.691324, 4.142049, 10.219356], [5.824742, 3.363065, 7.00099], [4.48168, 4.657491, 8.525478], [5.826156, 3.363471, 10.225659], [8.961205, 2.586336, 7.000521], [7.617427, 3.879381, 8.526063], [8.961478, 2.584717, 10.224158], [0.448226, 1.810847, 7.000657], [-0.895575, 3.102806, 8.524814], [0.451032, 1.811226, 10.221697], [3.583901, 1.034912, 7.000549], [2.241065, 2.328819, 8.525456], [3.585745, 1.036686, 10.22469], [6.720394, 0.258546, 7.000528], [5.37622, 1.552767, 8.526349], [6.717751, 0.259774, 10.224778], [4.032259, 9.57134, 7.000855], [8.512357, 0.775554, 8.526289], [4.030617, 9.572472, 10.223935], [-4.480585, 8.795143, 7.00083], [2.5e-05, -0.000226, 8.526685], [-4.480799, 8.794716, 10.224315], [8.076618, 0.169778, 17.281561], [9.046691, 1.852207, 15.815721], [8.07785, 0.170948, 13.927014], [5.163893, 5.214238, 17.28162], [6.134563, 6.89571, 15.815153], [5.163931, 5.211128, 13.927556], [5.163889, 1.851057, 17.281439], [6.134366, 3.532535, 15.815705], [5.164976, 1.850645, 13.925523], [-0.660796, 8.577036, 17.281732], [6.135935, 0.170523, 15.815942], [-0.65696, 8.579686, 13.93033], [2.251814, 6.895607, 17.281861], [3.223491, 8.57755, 15.815843], [2.254126, 6.893655, 13.932948], [2.251508, 3.532377, 17.281787], [3.2227, 5.213087, 15.816704], [2.249809, 3.52989, 13.93143], [2.251445, 0.16951, 17.281751], [3.222591, 1.850303, 15.815774], [2.251832, 0.170306, 13.927357], [-0.660881, 5.214176, 17.281898], [0.310721, 6.896385, 15.817351], [-0.662243, 5.216491, 13.934256], [-0.660695, 1.85104, 17.281753], [0.309258, 3.532532, 15.816901], [-0.6642, 1.852313, 13.929058], [5.164124, 8.577095, 17.281808], [0.309956, 0.169892, 15.814963], [5.16462, 8.576215, 13.927538], [-3.573379, 6.895804, 17.281779], [-2.601983, 8.57778, 15.815537], [-3.572767, 6.897826, 13.928595], [8.07624, 3.532802, 17.281509], [-2.603474, 5.215266, 15.816432], [8.074034, 3.534587, 13.926847]]}}, "run_times": ["r²SCAN+rVV10 relaxation of a free sheet in VASP, on 10×10 k-points, 2 runs (3 atoms): 259 to 472 s each on 16 vCPUs (AMD EPYC, Intel Xeon).", "r²SCAN and HSE06 bands of a free sheet in VASP, on 18×18 k-points, 2 runs (3 atoms): 262 to 279 s each on 16 vCPUs (Intel Xeon).", "r²SCAN bands of a free sheet with spin–orbit coupling in VASP, on 36×36 k-points, 2 runs (3 atoms): 435 to 470 s each on 16 vCPUs (Intel Xeon).", "r²SCAN+rVV10 search for the stack's spacing in VASP, on 2×2 k-points (75 atoms): 2,187 s on 60 vCPUs (AMD EPYC).", "r²SCAN+rVV10 relaxation of the stack in VASP, on 2×2 k-points (75 atoms): 1,091 s on 60 vCPUs (AMD EPYC).", "r²SCAN+rVV10 energy and dipole of the stack in VASP, on 2×2 k-points (75 atoms): 1,071 s on 60 vCPUs (AMD EPYC).", "r²SCAN+rVV10 energy and dipole of the stack's lower sheet in VASP, on 2×2 k-points (39 atoms): 669 s on 60 vCPUs (AMD EPYC).", "r²SCAN+rVV10 energy and dipole of the stack's upper sheet in VASP, on 2×2 k-points (36 atoms): 699 s on 60 vCPUs (AMD EPYC)."]}